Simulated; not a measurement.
{"formula": "Rb2NiCl6", "space_group": "Fm-3m", "property": "refractive index and optical absorption", "method": {"name": "r²SCAN+U+rVV10 by independent particles, moved to HSE06's gap, without excitons, local fields, phonons or spin–orbit coupling", "program": "dft"}, "notes": ["The onsets share the error of HSE06's gap. In our tests on eight compounds of Cr, Fe, Co or Ni without moments, HSE06's gap was always wider than the measured one, by 0.5 to 2.3 eV, about as much as it lay above plain r²SCAN's.", "The remaining notes are on the crystal's structure and ground state.", "In a compound of low-spin Fe, Co or Ni without moments, the gap in r²SCAN+U+rVV10 can be too wide as well as too narrow."], "caution": "Some of these results are doubtful; see the notes after them.", "values": {"refractive_index_at_long_wavelengths": 2.13, "electronic_permittivity": 4.54, "refractive_index_at_589_nm": 2.66, "abbe_number": null, "onset_of_direct_absorption_at_1_per_μm_eV": 2.28, "onset_above_band_gap_eV": 0.63, "onset_of_direct_absorption_at_10_per_μm_eV": 2.37, "direct_absorption_at_589_nm_per_μm": 0.15, "efficiency_of_an_ideal_solar_cell_0.5_μm_thick_by_direct_absorption_percent": 12.8}, "structure": {"cell": {"a": 9.663}, "sites": [["Rb", "8c", 0.25, 0.25, 0.25], ["Ni", "4a", 0, 0, 0], ["Cl", "24e", 0.2311, 0, 0]], "relaxed_in": "r²SCAN+U+rVV10 (U = 2.4 eV on Ni)", "starting_structure": "a calculated one from the Alexandria database"}, "ground_state": {"method": "r²SCAN+U+rVV10", "program": "dft", "energy_above_hull_meV_per_atom": 75, "magnetic_order": "none"}, "notes_on_the_results": {"notes": ["The shift to HSE06's gap, of 0.98 eV, is probably set by d or f levels. It would then be false for the other transitions, and this spectrum far from the real one.", "Every transition is moved up by 0.98 eV, which makes the least direct gap 1.68 eV, as in HSE06. The band gap in HSE06 is 1.65 eV, and without phonons nothing is absorbed between the two.", "The transition across r²SCAN+U+rVV10's least direct gap, at X, is forbidden or nearly so: its Kane energy 2|p|²/m is under 0.01 eV. The first transition at that point whose mean Kane energy is 1 eV or more lies 2.67 eV higher.", "Direct absorption that is under 1 per μm, but can still matter in a thick piece, begins at the least direct gap of 1.68 eV.", "Up to 9 eV, the mean ε₂, smoothed by 0.1 eV, has peaks of 8.7 at 2.7 eV and 6.6 at 4.9 eV.", "Light of 589 nm lies above the direct gap, so the index there is the real part of a complex one, which we haven't tested and which can change fast with the wavelength. The index rises by 0.7004 from 656 to 486 nm, for an Abbe number of 2.4, which doesn't count, since the crystal absorbs at or near those wavelengths.", "Sunlight (AM1.5G) offers 23.9 mA/cm² above the band gap of 1.65 eV, of which a film 500 nm thick on a mirror, with no reflection at its front, absorbs 10.4. With only the radiative loss of a perfect absorber with that gap, a film's efficiency would be 12.8%. That is as uncertain as the absorption near the edge.", "The shift exceeds the gap that it corrects, so the strength of the absorption near the edge is uncertain.", "If this gap lies between the filled and the empty d levels of Ni, HSE06 may overstate it, since in pyrite it sets such levels over 1 eV farther apart than GW does (Zhang and Jiang, 2021, Front. Chem. 9, 747972). The onsets would then be too high, and the index too low."], "on_the_method": {"known_error": "In our test on pyrite, in which so large a shift was set by d levels, this method put the edge of absorption over 1 eV too high."}}, "run_times": {"this_property": ["HSE06 single point (9 atoms, 4×4×4 k-mesh): 12 s on 16 vCPUs (Intel Xeon).", "r²SCAN+U+rVV10 single point with independent-particle optics (9 atoms, 6×6×6 k-mesh, 86 bands, k·p interpolation between the k-points): 22 s on 4 vCPUs (Intel Xeon).", "r²SCAN+U+rVV10 single point with independent-particle optics (9 atoms, 6×6×6 k-mesh, 1 k-point for the optics, 19 empty bands): 20 s on 4 vCPUs (Intel Xeon).", "Together these used 6.0 vCPU-minutes."]}}